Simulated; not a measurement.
{"formula": "LaPt2B", "space_group": "P6_222", "property": "surface energy and work function", "of": {"face": "(1 0 -1 0)", "terminations": ["half a plane of Pt, with LaB at 0.74 Å beneath it as cut", "half a plane of Pt, with Pt at 0.74 Å beneath it as cut"]}, "method": {"name": "r²SCAN on a slab", "program": "dft", "known_error": "In our r²SCAN tests, work functions were 0.2 eV too low on average and up to 0.7 (37 faces of 16 crystals), and five elements' mean surface energies within 21% of measurement; compounds' are untested."}, "notes": ["The surface stress is rough: in our test on one face of a metal, it went from 0.8 to 1.9 N/m with the mesh and the thickness.", "The cut leaves half of one plane on each side, and a face that ends in a whole plane can have very different values.", "The slab's two sides differ, so its energy and stress are their means, and any pair of numbers is in the order of the terminations.", "The slab is bare and stoichiometric. A learned potential (PET-OMat) chose its cut and starting positions, from which r²SCAN relaxed it, with its middle held. A reconstruction may have been missed, and no other thickness was tried.", "The values leave out spin–orbit coupling."], "values": {"mean_surface_energy_J_per_m2": 1.39, "work_function_eV": [3.54, 3.87], "mean_tensile_surface_stress_averaged_over_directions_N_per_m": 1.1, "outer_atoms_move_out_from_slab_middle_A": [{"Pt": -0.32}, {"Pt": -0.25}]}, "structure": {"cell": {"a": 5.553, "c": 7.978}, "sites": [["La", "3c", 0.5, 0, 0], ["Pt", "6i", 0.1544, 0.3088, 0], ["B", "3d", 0.5, 0, 0.5]], "relaxed_in": "r²SCAN", "starting_structure": "a measured one from the Crystallography Open Database", "slab": {"atoms": 36, "thickness_A": 14.4, "surface_cell": {"a": 5.55, "b": 7.98, "gamma": 90.0}}}, "ground_state": {"method": "r²SCAN", "program": "dft", "energy_above_hull_meV_per_atom": 0, "magnetic_order": "none"}, "notes_on_the_results": {"notes": ["The cut breaks 22.6 La–Pt (3.14 to 3.32 Å), 9.0 La–B (3.08 Å), 4.5 La–La (3.84 Å), 4.5 Pt–B (2.13 Å) and 4.5 Pt–Pt (2.97 Å) bonds per nm², for the two new faces together.", "Another cut of this face gives 1.52 J/m², as the mean of its two sides.", "Another cut of this face gives 1.5 J/m²."]}, "run_times": {"this_property": ["The learned potential PET-OMat, first guess at the structure, which DFT may not use (12 atoms): 8 s on 4 vCPUs (AMD EPYC).", "The learned potential PET-OMat, screening and relaxations of candidate slabs, 4 runs (at most 112 atoms): from 55 s (1 face) to 3.2 min (13 faces) on 16 vCPUs, summing to 7.2 min.", "r²SCAN relaxation in a fixed cell, 6 runs (cell with vacuum): from 63 s (24 atoms, 49 k-points, 6 steps) to 4.4 min (72 atoms, 20 k-points, 5 steps) on 16 vCPUs (AMD EPYC), summing to 13 min.", "r²SCAN single point, 7 runs: from 50 s (24 atoms, 100 k-points, cell with vacuum) to 4.0 min (72 atoms, 35 k-points, cell with vacuum) on 16 vCPUs (AMD EPYC), summing to 13 min.", "r²SCAN single point, 4 runs: from 44 s (12 atoms, 900 k-points) to 2.8 min (24 atoms, 540 k-points) on 4 vCPUs, summing to 7.2 min.", "Together these used 9.4 vCPU-hours.", "These runs were for 6 cuts of its faces together."]}}